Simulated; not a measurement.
{"material": "amorphous SiO₂/largely crystalline HfO₂ with an oxide layer of 75% Sm and 25% P", "family": "dipole layers between amorphous silica and largely crystalline hafnia", "design": {"dopant": "Sm", "codopant": "P", "share": 25}, "added_cations_1e14_per_cm2": {"P": 1.81, "Sm": 5.44}, "method": "Learned potentials made this structure. NEP89 quenched the two films, and PET-MAD relaxed them, and then, with every mass set to 25 u, melted the middle of the stack at 5000 K, held it at 3200 K for 4.5 ps, cooled it to 1400 K in 9 ps and then to 100 K, and relaxed it. r²SCAN in our DFT code at 500 eV (PAW, Γ point, dipole correction) then relaxed it for up to 12 steps, towards 0.12 eV/Å. Atoms tagged 0 stayed where the potentials put them, and those tagged 2 moved as one body. The undoped stacks' and crystalline oxides' values were calculated beforehand in our DFT code, with the same PAW files. A threshold shift is the vacuum step of a blank, which is the same stack with a layer of HfO₂, less this stack's. The learned potential is poor for open 4f shells, so it melted Y in place of Sm, and only the DFT relaxation tells the two apart. There Sm is trivalent, with its 4f electrons held in the core, so their levels are left out of the gap. In trials with P alone, no chain of bonds joined the silica to the hafnia in 3 of 16 cells. The shift of such a cell is that of two separate faces with the oxide between them, and not of a bonded gate stack.", "check_against_measurements": "This method missed its check: for six elements, differences between mean shifts were 0.32 V off, where 0.25 was allowed and predicting no change gives 0.44. That supports a large change's direction, and not its size. The other quantities are unchecked. No measured shift was compared for P. No measured shift was compared for Sm.", "limits": "There is no silicon channel, gate metal or fixed charge, and the layer was put at the interface by hand. The potentials have no explicit long-range electrostatics. PET-MAD's energies favour large dipoles more than r²SCAN's do, so it probably exaggerates differences between layers. The slab's free faces can set its gap. The melt's height is fixed by an assumed volume for each oxide, which the added thickness mostly repeats.", "note": "This is one small glass. Its step scatters from glass to glass by 0.6 to 1.2 V, depending on the layer, so only the mean of many is a prediction. A state's shares are as our DFT code divides it among the atoms, and another division would give other shares.", "caution": "Some of these results are doubtful; see the notes after them.", "zero_of_the_shifts": "The blank only adds HfO₂ to HfO₂, which should shift nothing, yet its vacuum step lies 0.26 ± 0.05 V from that of the stack with no layer, for an unknown cause. So the zero of these shifts is unsure by about that much, and those from the blank were mostly more negative than the measured ones.", "threshold_shift_of_all_cells_V": {"mean": -0.531, "standard_error": 0.08, "cells": 126, "mean_from_the_stack_with_no_layer": -0.278}, "r2SCAN": {"vacuum_step_hafnia_less_silica_eV": -1.522, "slab_gap_eV": 4.507, "highest_filled_state_shares": {"O": 0.95, "Si": 0.02, "Hf": 0.01, "Sm": 0.02, "P": 0.0}, "lowest_empty_state_shares": {"O": 0.4, "Si": 0.0, "Hf": 0.59, "Sm": 0.01, "P": 0.0}, "threshold_shift_V": 0.227, "largest_force_left_eV_per_angstrom": 0.187, "dopants": {"P": {"effective_coordination_number": 3.97, "oxygen_bond_angstrom": 1.537, "share_of_its_oxygens_on_Si": 0.0, "share_of_its_oxygens_on_Hf": 0.5}, "Sm": {"effective_coordination_number": 5.45, "oxygen_bond_angstrom": 2.336, "share_of_its_oxygens_on_Si": 0.2, "share_of_its_oxygens_on_Hf": 0.6}}, "Si_O_Si_bridges": 45, "oxygens_on_one_Si": 6, "O_O_bonds": 0}, "structure_from_the_learned_potentials": {"cell_angstrom": [10.5, 10.5, 30.0], "elements": "O O Si O O O O Si O O O Si O O O Si O Si Si O O O O O O O Si O Si Si O O O Si O O Si O Si O Si O O O O Si O O Si O Si O O O O Si O O Si O O Si Si O O Si Si O Si Si O O O O Hf O O O O O O O O O Hf Hf O Hf Hf O O Hf O Hf O O O Hf O Hf Hf O O O O O O Hf Hf O O O Hf Hf O O Hf O Hf O O Hf O O O Hf O O O O Hf Hf O Hf O O O Hf O O O O Hf Hf O Sm O O O Sm P O O Sm O Sm Sm O P O O O O Sm O O", "tags": "1000100110000110010010110010011010101111100110011111001110000100111100112212111222122212111221121121212122212211121212112222122111122211211121211111111111111111111111", "positions_angstrom": [[6.428, 9.036, 10.124], [10.329, 9.98, 5.705], [3.38, 1.358, 6.408], [6.757, 5.049, 8.602], [0.751, 9.407, 10.191], [6.169, 8.656, 5.905], [4.841, 9.188, 8.087], [3.645, 8.465, 12.255], [4.098, 4.526, 13.211], [3.032, 5.545, 5.48], [8.821, 7.913, 5.781], [7.364, 7.682, 6.448], [7.902, 3.769, 6.633], [8.516, 7.639, 10.618], [3.217, 1.979, 10.73], [0.332, 0.782, 6.523], [10.494, 8.426, 7.813], [4.18, 2.046, 9.427], [10.331, 9.633, 8.902], [9.469, 2.91, 8.629], [9.322, 3.836, 11.129], [4.723, 3.605, 9.229], [5.622, 5.289, 11.039], [5.243, 0.83, 9.685], [10.488, 4.592, 6.925], [1.016, 7.548, 5.514], [10.306, 3.445, 9.912], [3.54, 8.05, 6.142], [9.413, 3.357, 7.068], [4.969, 5.681, 12.47], [2.799, 7.95, 17.033], [0.295, 0.471, 8.127], [0.707, 2.258, 10.487], [10.304, 8.426, 6.183], [4.026, 6.912, 12.098], [1.853, 0.997, 6.088], [0.902, 9.525, 11.798], [6.232, 6.108, 13.417], [2.734, 3.927, 13.949], [7.617, 3.991, 13.064], [1.841, 1.978, 11.594], [9.912, 2.078, 6.201], [6.963, 6.157, 6.145], [6.933, 3.134, 10.581], [0.781, 4.66, 9.401], [3.625, 4.202, 6.246], [1.872, 6.428, 7.645], [2.022, 8.511, 12.328], [7.786, 8.528, 9.469], [4.032, 9.279, 10.867], [6.048, 4.288, 9.863], [1.398, 0.525, 12.215], [3.558, 1.579, 8.015], [3.666, 2.724, 5.556], [3.619, 4.961, 17.237], [5.057, 9.714, 9.654], [4.202, 8.899, 13.724], [4.324, 0.111, 5.941], [2.386, 6.914, 6.162], [5.187, 4.408, 6.613], [7.48, 7.823, 8.048], [8.677, 8.001, 12.21], [4.714, 9.126, 6.486], [2.556, 3.998, 7.469], [9.974, 9.039, 12.448], [7.75, 5.555, 13.587], [8.044, 3.044, 11.768], [1.923, 3.1, 12.761], [6.7, 4.818, 6.99], [1.29, 4.928, 7.881], [8.842, 6.526, 12.908], [8.766, 9.8, 9.247], [6.402, 5.741, 24.456], [1.152, 8.495, 22.695], [3.064, 3.481, 18.878], [1.144, 5.768, 22.504], [0.848, 0.824, 15.695], [8.69, 2.305, 19.862], [6.906, 2.28, 17.467], [4.656, 8.497, 22.684], [4.655, 0.522, 22.499], [6.403, 0.491, 24.451], [5.382, 6.56, 18.208], [2.9, 5.743, 24.45], [9.905, 9.615, 22.993], [8.15, 1.778, 24.088], [2.924, 4.59, 20.819], [8.151, 7.027, 24.086], [4.273, 8.558, 15.698], [1.501, 4.934, 18.651], [1.626, 2.451, 17.847], [4.652, 1.78, 24.082], [4.651, 3.246, 22.693], [4.355, 0.674, 20.415], [6.676, 4.614, 20.896], [9.902, 8.18, 24.52], [3.263, 7.004, 20.045], [6.955, 3.281, 19.185], [6.4, 8.182, 24.507], [4.782, 5.738, 20.393], [4.652, 7.032, 24.077], [7.306, 10.238, 18.524], [6.4, 2.932, 24.517], [2.821, 1.928, 20.203], [1.148, 3.243, 22.692], [9.899, 5.738, 24.456], [8.158, 8.492, 22.695], [7.91, 0.551, 20.351], [9.897, 4.362, 22.986], [9.899, 2.93, 24.513], [4.977, 4.081, 19.237], [9.936, 5.242, 20.787], [8.108, 6.047, 20.389], [2.899, 4.363, 22.986], [9.693, 10.119, 20.359], [2.905, 8.182, 24.507], [2.65, 8.716, 19.06], [9.905, 0.49, 24.465], [2.646, 1.517, 16.384], [1.396, 10.123, 18.484], [2.9, 2.931, 24.513], [2.905, 9.615, 22.982], [8.158, 0.516, 22.508], [4.653, 5.767, 22.5], [6.333, 9.713, 20.851], [1.15, 1.779, 24.085], [2.906, 0.491, 24.449], [3.917, 10.477, 16.136], [4.552, 9.797, 18.832], [6.1, 1.739, 20.232], [5.752, 0.578, 17.118], [6.402, 4.364, 22.987], [8.148, 3.239, 22.693], [1.149, 7.029, 24.084], [6.414, 1.006, 15.246], [10.099, 7.056, 16.924], [8.149, 5.766, 22.504], [1.312, 5.948, 20.334], [4.198, 1.884, 17.792], [2.99, 9.7, 20.864], [1.148, 0.52, 22.504], [9.103, 1.916, 15.426], [6.409, 9.615, 22.982], [6.255, 8.56, 19.053], [7.493, 8.792, 12.923], [1.569, 6.042, 16.658], [8.165, 7.641, 18.923], [6.128, 4.723, 16.714], [8.15, 5.244, 15.122], [9.923, 8.969, 18.23], [4.953, 5.662, 16.973], [0.855, 7.688, 19.44], [9.774, 0.862, 17.691], [0.591, 1.319, 19.554], [3.208, 2.776, 15.017], [7.215, 3.076, 15.466], [8.114, 6.33, 17.002], [6.269, 7.123, 20.548], [9.881, 0.801, 16.163], [1.896, 5.042, 14.757], [8.195, 1.601, 12.412], [9.242, 9.95, 15.749], [4.782, 6.558, 15.747], [7.961, 0.083, 13.912], [8.075, 4.957, 18.689], [5.958, 8.899, 16.788]]}, "structure_after_r2SCAN": {"cell_angstrom": [10.5, 10.5, 30.0], "elements": "O O Si O O O O Si O O O Si O O O Si O Si Si O O O O O O O Si O Si Si O O O Si O O Si O Si O Si O O O O Si O O Si O Si O O O O Si O O Si O O Si Si O O Si Si O Si Si O O O O Hf O O O O O O O O O Hf Hf O Hf Hf O O Hf O Hf O O O Hf O Hf Hf O O O O O O Hf Hf O O O Hf Hf O O Hf O Hf O O Hf O O O Hf O O O O Hf Hf O Hf O O O Hf O O O O Hf Hf O Sm O O O Sm P O O Sm O Sm Sm O P O O O O Sm O O", "tags": "1000100110000110010010110010011010101111100110011111001110000100111100112212111222122212111221121121212122212211121212112222122111122211211121211111111111111111111111", "positions_angstrom": [[6.43, 9.048, 10.133], [10.329, 9.98, 5.705], [3.38, 1.358, 6.408], [6.757, 5.049, 8.602], [0.779, 9.41, 10.166], [6.169, 8.656, 5.905], [4.841, 9.188, 8.087], [3.657, 8.546, 12.123], [4.266, 4.564, 13.225], [3.032, 5.545, 5.48], [8.821, 7.913, 5.781], [7.364, 7.682, 6.448], [7.902, 3.769, 6.633], [8.53, 7.653, 10.587], [3.27, 1.924, 10.705], [0.332, 0.782, 6.523], [10.494, 8.426, 7.813], [4.216, 2.04, 9.405], [10.331, 9.633, 8.902], [9.469, 2.91, 8.629], [9.386, 3.909, 11.048], [4.723, 3.605, 9.229], [5.622, 5.347, 10.986], [5.312, 0.849, 9.641], [10.488, 4.592, 6.925], [1.016, 7.548, 5.514], [10.367, 3.434, 9.874], [3.54, 8.05, 6.142], [9.413, 3.357, 7.068], [5.062, 5.759, 12.444], [2.632, 8.38, 16.606], [0.295, 0.471, 8.127], [0.75, 2.249, 10.473], [10.304, 8.426, 6.183], [4.121, 7.009, 12.156], [1.853, 0.997, 6.088], [0.936, 9.544, 11.766], [6.388, 6.127, 13.329], [2.78, 4.039, 13.852], [7.686, 4.047, 12.862], [1.902, 1.97, 11.565], [9.912, 2.078, 6.201], [6.963, 6.157, 6.145], [6.95, 3.163, 10.49], [0.831, 4.656, 9.4], [3.625, 4.202, 6.246], [1.872, 6.428, 7.645], [2.039, 8.494, 12.286], [7.784, 8.544, 9.458], [3.965, 9.28, 10.698], [6.034, 4.312, 9.84], [1.459, 0.525, 12.197], [3.558, 1.579, 8.015], [3.666, 2.724, 5.556], [3.372, 5.442, 16.872], [5.082, 9.739, 9.605], [4.271, 9.261, 13.436], [4.324, 0.111, 5.941], [2.386, 6.914, 6.162], [5.187, 4.408, 6.613], [7.48, 7.823, 8.048], [8.761, 8.011, 12.168], [4.714, 9.126, 6.486], [2.556, 3.998, 7.469], [10.006, 9.078, 12.403], [7.93, 5.575, 13.419], [8.116, 3.072, 11.605], [2.06, 3.117, 12.685], [6.7, 4.818, 6.99], [1.29, 4.928, 7.881], [9.054, 6.518, 12.777], [8.766, 9.815, 9.241], [6.198, 6.39, 23.985], [0.947, 9.144, 22.225], [2.81, 4.092, 18.564], [0.939, 6.416, 22.033], [0.604, 1.561, 15.334], [8.469, 2.898, 19.449], [6.549, 2.697, 17.105], [4.451, 9.146, 22.213], [4.45, 1.171, 22.028], [6.198, 1.14, 23.981], [5.16, 7.03, 17.818], [2.695, 6.391, 23.979], [9.7, 10.264, 22.522], [7.946, 2.427, 23.618], [2.7, 5.245, 20.375], [7.946, 7.676, 23.615], [4.191, 8.982, 15.394], [1.259, 5.548, 18.241], [1.433, 2.994, 17.637], [4.447, 2.428, 23.612], [4.446, 3.894, 22.222], [4.154, 1.315, 19.859], [6.466, 5.174, 20.434], [9.697, 8.828, 24.05], [3.092, 7.613, 19.632], [6.743, 3.824, 18.747], [6.195, 8.831, 24.037], [4.596, 6.303, 19.94], [4.447, 7.681, 23.606], [7.214, 10.71, 18.114], [6.195, 3.581, 24.046], [2.668, 2.634, 20.011], [0.943, 3.892, 22.222], [9.694, 6.387, 23.985], [7.953, 9.141, 22.224], [7.745, 1.138, 19.917], [9.692, 5.01, 22.515], [9.694, 3.579, 24.042], [4.75, 4.59, 18.841], [9.756, 5.828, 20.335], [7.931, 6.567, 19.913], [2.694, 5.012, 22.515], [9.524, 10.634, 20.088], [2.701, 8.83, 24.036], [2.507, 9.247, 18.567], [9.701, 1.138, 23.994], [2.345, 1.748, 16.354], [1.413, 10.78, 17.84], [2.695, 3.58, 24.042], [2.7, 10.263, 22.511], [7.953, 1.165, 22.037], [4.448, 6.416, 22.029], [6.18, 10.282, 20.411], [0.946, 2.427, 23.614], [2.702, 1.139, 23.979], [3.75, 10.847, 15.899], [4.44, 10.18, 18.421], [5.952, 2.289, 19.864], [5.577, 0.935, 16.834], [6.197, 5.012, 22.516], [7.944, 3.887, 22.222], [0.944, 7.678, 23.614], [6.143, 1.221, 14.926], [9.798, 7.638, 16.39], [7.945, 6.415, 22.033], [1.111, 6.594, 19.885], [3.962, 2.12, 17.798], [2.685, 10.406, 20.322], [0.943, 1.169, 22.033], [8.723, 2.33, 15.106], [6.204, 10.263, 22.511], [6.131, 9.054, 18.738], [7.56, 8.674, 12.974], [1.265, 6.49, 16.127], [8.008, 8.136, 18.543], [5.858, 5.142, 16.366], [8.226, 5.306, 14.97], [9.669, 9.549, 17.725], [4.711, 6.109, 16.61], [0.696, 8.328, 18.962], [9.609, 1.476, 17.389], [0.569, 1.764, 19.455], [3.203, 3.03, 15.061], [6.661, 3.428, 15.011], [7.739, 6.914, 16.459], [6.094, 7.656, 20.177], [9.667, 1.408, 15.865], [1.873, 5.252, 14.368], [8.282, 1.596, 12.128], [9.226, 10.434, 15.52], [4.605, 6.964, 15.348], [7.79, 0.214, 13.732], [7.829, 5.497, 18.22], [5.928, 9.246, 16.414]]}, "notes_on_the_results": {"known_limit": "Where our DFT code holds a lanthanide's 4f shell in the core, it uses pslibrary's PAW files with an added f projector. That projector was set by agreement with VASP, so a repeat in VASP isn't wholly independent. "}, "run_times": ["melt and quench of 2 cells with the learned potential PET-MAD, 64 runs (166 atoms): 2,978 to 6,451 s each on 4 vCPUs (AMD EPYC, Intel Xeon).", "r²SCAN relaxation in our DFT code, 128 runs (166 atoms): 169 to 1,270 s each on 16 vCPUs (AMD EPYC, Intel Xeon).", "HSE06 single point in our DFT code, 3 runs (166 atoms): 434 to 578 s each on 16 vCPUs (AMD EPYC)."]}